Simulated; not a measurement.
{"formula": "ZnZrNb2O8", "space_group": "P2", "property": "large polarons", "method": {"name": "r²SCAN, by Fröhlich's model and Feynman's solution of it, from the band masses, the Born charges and the vibrations at Γ", "program": "dft", "known_error": "In our tests on six simple semiconductors and halides, the electrons' coupling lay within 20% of the value that follows from measurements in five (listed by Devreese, arXiv:cond-mat/0004497) and was half of it in CuCl (whose measured phonon we took from memory), and holes, edges of d or f bands and compounds of Pb, Bi or Po weren't tested."}, "notes": ["Masses are in electron masses, at the polar phonons' energy from each band edge, and α is the Fröhlich coupling. The model leaves out short-range forces, which can trap a carrier whatever its α.", "Here k is in the reciprocal vectors of the cell that is given.", "The remaining notes are on the crystal's structure and ground state.", "In a wide-gap oxide of Ti, V, Nb, Ta, Mo or W, the gap in r²SCAN is typically 0 to 15% below the measured edge of absorption, by our tests."], "values": {"electron_frohlich_coupling": null, "electron_polaron_binding_meV": null, "electron_polaron_mass_m_e": null, "hole_frohlich_coupling": 4.17, "hole_polaron_binding_meV": 342, "hole_polaron_mass_m_e": 11, "mean_longitudinal_polar_phonon_meV": 77}, "structure": {"cell": {"a": 4.822, "b": 5.733, "c": 5.06, "beta": 91.12}, "sites": [["Zn", "1a", 0, 0, 0], ["Zr", "1b", 0, 0.3766, 0.5], ["Nb", "1c", 0.5, 0.5244, 0], ["Nb", "1d", 0.5, 0.8899, 0.5], ["O", "2e", 0.233, 0.0843, 0.3406], ["O", "2e", 0.2424, 0.3191, 0.838], ["O", "2e", 0.2771, 0.5901, 0.3168], ["O", "2e", 0.285, 0.8039, 0.8114]], "relaxed_in": "r²SCAN", "starting_structure": "a calculated one from the Materials Project"}, "ground_state": {"method": "r²SCAN", "program": "dft", "energy_above_hull_meV_per_atom": 17, "magnetic_order": "none"}, "notes_on_the_results": {"notes": ["ε∞ is 5.13 and ε₀ is 32.7, and 1/ε∞ − 1/ε₀, as a mean over directions, is 0.164. The longitudinal polar modes that screen most lie between 37 and 103 meV.", "Electrons, at the zone-boundary point k = (0, 0, 0.5): the conductivity mass is 2.9, and α uses ⟨√m⟩² = 3.0. Summed over the polar modes, α is 3.88, and with a mean phonon of 77 meV the length √(ħ/2mω) is 4.1 Å. The polaron is bound by 316 meV, and its mass is 8.7. With the band's anisotropy, the coupling adds to the polaron's mass, to first order, as α = 4.75 would in a round band. By direction and band, the masses run from about 1.2 to 8.1 or more, so one mass stands for them only roughly. So heavy a carrier, with so short a length, may really be a small polaron, which this model doesn't describe. Many carriers would lie further from the edge than the band was followed, so the conductivity mass and the polaron's mass are rough. The band is no ellipsoid, and by a rough estimate its warping could change the polaron's mass by a tenth to a fifth. None of these numbers for the electrons counts as a value, since in r²SCAN another valley at Γ, or a flat stretch of the band, lies within 0.05 eV of their edge, and the model leaves that out.", "Holes, at a point near k = (0.29, 0, −0.34): the conductivity mass is 3.6, and α uses ⟨√m⟩² = 3.5. Summed over the polar modes, α is 4.17, and with a mean phonon of 77 meV the length √(ħ/2mω) is 3.8 Å. The polaron is bound by 342 meV, and its mass is 11. With the band's anisotropy, the coupling adds to the polaron's mass, to first order, as α = 4.79 would in a round band. By direction and band, the masses run from about 2.3 to 14 or more, so one mass stands for them only roughly. So heavy a carrier, with so short a length, may really be a small polaron, which this model doesn't describe. Another valley at the zone-boundary point k = (0.5, 0, 0), 0.07 eV further from the gap, is left out.", "Each band within 0.12 eV of an edge is calculated out to 0.4 Å⁻¹ from it, and interpolated smoothly between the calculated directions. The conductivity mass is from the carriers' mean squared speed in those bands, by Boltzmann's weights. Their kT is set to two fifths of the phonons' energy, so that a parabolic band's current would be carried at that energy.", "For the coupling and the range of masses, a band is taken as a parabola in each direction, which understates α and the polaron's mass where it flattens further out. Where it doesn't reach the phonons' energy, the parabola is fitted where it comes nearest to that, and is rough. In the coupling, a split-off band counts by its Boltzmann factor at 300 K, or is left out if it's over 0.04 eV away and flat in some direction. A polaron's mass is the conductivity mass times the factor that Feynman's whole solution gives for the ellipsoid that best fits its band."]}, "run_times": {"this_property": ["r²SCAN DFPT Γ-point phonons, permittivity and Born charges with their ground state (12 atoms, 72 k-points, further k-points of its own for the field's response): 29 s on 16 vCPUs (AMD EPYC).", "r²SCAN single point with band energies, 8 runs (12 atoms, 72 k-points): from 17 s (bands at 1 k-point) to 49 s (bands at 105 k-points) on 4 vCPUs (Intel Xeon), summing to 3.1 min.", "r²SCAN single point with band energies (12 atoms, 72 k-points, bands at 197 k-points): 12 s on 16 vCPUs (Intel Xeon).", "r²SCAN single point with band energies (12 atoms, 72 k-points, bands at 197 k-points): 64 s on 4 vCPUs (Intel Xeon).", "Together these used 28 vCPU-minutes."]}}